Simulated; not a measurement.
{"formula": "YMn3(BO3)4", "space_group": "R3", "property": "dielectric response", "method": {"name": "r²SCAN+U (U = 1.7 eV on Mn) finite displacements for the vibrations and the Born charges, by forces and Berry phases, and HSE06 perturbation theory for the electronic permittivity, at 0 K, in its magnetic order", "program": "dft", "known_error": "In our tests of this method on magnetic insulators in which HSE06 gave a value, most of them with a U, the electronic permittivity was typically 5% from the measured one (12 crystals, whose mean errors reached 10%), and the static one typically 7% (15, many measured at room temperature, whose mean errors reached 21%)."}, "notes": ["Perturbation theory here doesn't take r²SCAN with spin, so the electronic permittivity is HSE06's, on the same structure.", "The indices and the reflectance, at normal incidence, hold well below the gap and above the vibrations, and the polarisability is by Clausius and Mossotti's relation. A single permittivity is a mean over directions, and the single index and the reflectance follow from the mean electronic permittivity. The principal indices are listed lowest first, and the birefringence is their spread.", "Tensors have x along a and y in the plane of a and b, and a Born tensor is that of the atom at its site's listed position, with a row for each direction of the field. An element's sites are numbered in the structure's order.", "The listed frequencies are harmonic, at Γ and transverse, with each degenerate set given once. Stability away from Γ wasn't calculated.", "The static permittivity is for a cell that keeps its shape, so it leaves out any part from a piezoelectric strain.", "The remaining notes are on the crystal's structure and ground state.", "In our tests on oxides, the gap in r²SCAN with a U missed measured ones by 0.5 eV on average, and was about as often too wide as too narrow.", "r²SCAN+U can choose the wrong magnetic order, or give one to a crystal that really has none.", "With a U, an order of the d orbitals can distort a crystal far more than it really does."], "caution": "Some of these results are doubtful; see the notes after them.", "structure": {"cell": {"a": 9.433, "c": 7.718}, "sites": [["Y", "3a", 0, 0, 0], ["Mn", "9b", 0.0015, 0.552, 0.0212], ["B", "3a", 0, 0, 0.521], ["B", "9b", 0.1184, 0.337, 0.8593], ["O", "9b", 0.0177, 0.1956, 0.1882], ["O", "9b", 0.0223, 0.602, 0.5684], ["O", "9b", 0.1402, 0.4508, 0.4869], ["O", "9b", 0.1465, 0.1452, 0.5224]], "relaxed_in": "r²SCAN+U (U = 1.7 eV on Mn)", "starting_structure": "a guess, made by putting other elements into a known structure and scaling its cell"}, "values": {"static_permittivity": 10.1, "electronic_permittivity": 3.99, "ionic_permittivity": 6.13, "refractive_index": 2.0, "principal_refractive_indices": [1.933, 2.03, 2.03], "birefringence": 0.097, "reflectance_below_the_gap": 0.111, "electronic_polarisability_Å3_per_formula_unit": 23.6, "static_permittivity_tensor": [[10.6, 0, 0], [0, 10.6, 0], [0, 0, 9.09]], "electronic_permittivity_tensor": [[4.12, 0, 0], [0, 4.12, 0], [0, 0, 3.74]], "born_charges_e": [{"site": "Y", "mean": 3.9, "tensor": [[3.87, -0.07, 0], [0.07, 3.87, 0], [0, 0, 3.97]]}, {"site": "Mn", "mean": 3.32, "tensor": [[2.81, 0.2, 0.13], [0.07, 3.69, -0.29], [0.11, -0.18, 3.45]]}, {"site": "B1", "mean": 2.68, "tensor": [[3.71, 0.04, 0], [-0.04, 3.71, 0], [0, 0, 0.61]]}, {"site": "B2", "mean": 2.54, "tensor": [[3.1, 0.07, 0.51], [0.22, 3.44, 0.13], [0.8, 0.39, 1.09]]}, {"site": "O1", "mean": -2.04, "tensor": [[-2.73, 0, -0.19], [0.08, -1.74, -0.41], [-0.09, -0.33, -1.66]]}, {"site": "O2", "mean": -1.89, "tensor": [[-2.16, 0.86, 0.37], [0.68, -2.2, -0.38], [0.57, -0.47, -1.33]]}, {"site": "O3", "mean": -2.17, "tensor": [[-3.3, 0.45, 0.84], [0.43, -1.55, -0.61], [0.93, -0.67, -1.66]]}, {"site": "O4", "mean": -1.95, "tensor": [[-1.81, -0.91, -0.39], [-0.82, -2.6, 0.13], [-0.41, 0.04, -1.43]]}], "infrared_active_frequencies_cm-1": [106, 128, 165, 168, 194, 201, 207, 232, 234, 257, 260, 281, 301, 323, 335, 340, 352, 389, 399, 421, 470, 484, 580, 595, 617, 658, 661, 687, 716, 735, 952, 976, 988, 1170, 1180, 1216, 1355, 1357], "permittivity_that_each_adds": [1.11, 0.13, 0.01, 0.23, 0.1, 0.0, 0.03, 0.04, 0.1, 0.11, 0.35, 0.39, 0.25, 0.21, 0.05, 0.09, 0.6, 0.0, 0.28, 0.27, 0.59, 0.05, 0.02, 0.0, 0.0, 0.03, 0.03, 0.14, 0.01, 0.03, 0.0, 0.0, 0.0, 0.47, 0.05, 0.11, 0.23, 0.0], "other_optical_frequencies_cm-1": [], "highest_polar_longitudinal_frequency_cm-1": 1457}, "ground_state": {"method": "r²SCAN+U", "program": "dft", "energy_above_hull_meV_per_atom": 28, "magnetic_order": "ferromagnetic"}, "notes_on_the_results": {"notes": ["Of the 6.13 that the ions add to the mean permittivity, 1.11 comes from the vibration at 106 cm⁻¹ (kinetic energy 42% Y, 32% O and 23% Mn), 0.60 from that at 352 cm⁻¹ (63% O, 22% Mn and 15% B) and 0.59 from that at 470 cm⁻¹ (60% O and 35% Mn). The polar vibrations' mean frequency, weighted by what each adds and taken over inverse squares, is 201 cm⁻¹.", "The lowest optical vibration's kinetic energy is 42% Y, 32% O and 23% Mn, and the highest one's 73% B and 27% O.", "Where the gap without exact exchange is narrow or closed, as it is here, HSE06's electronic permittivity can be far off.", "For comparison, the crystal was relaxed again and calculated wholly in PBEsol, with a U of 3.9 eV on Mn. Its volume there is the same. Its gap on the k-mesh is then 0.81 eV. That gives a mean electronic permittivity of 5.53 and a static one of 11.7, with the lowest vibration at 101 cm⁻¹. That relaxation, and any run in PBEsol with phonons or Berry phases, count in this record's times, but not in its values.", "The remaining notes are on the crystal's structure and ground state.", "The crystal's relaxation began in space group R32 with 20 atoms in the primitive cell, and didn't keep that symmetry."]}, "run_times": {"this_property": ["r²SCAN+U finite-difference Γ-point phonons with their ground state (20 atoms, 5×5×5 k-mesh, spin-polarised): 20 min on 16 vCPUs (Intel Xeon).", "r²SCAN+U single point with Berry-phase polarisation, 41 runs (20 atoms, 6×6×6 k-mesh, spin-polarised): 22 to 84 s each on 16 vCPUs, summing to 27 min.", "HSE06 single point (20 atoms, 54 k-points, spin-polarised): 2.2 min on 16 vCPUs (AMD EPYC).", "HSE06 DFPT permittivity and Born charges with their ground state (20 atoms, 54 k-points, further k-points of its own for the field's response, spin-polarised): 11 min on 32 vCPUs (Intel Xeon).", "PBEsol+U single point, 4 runs (20 atoms, spin-polarised): from 7 s (3×3×3 k-mesh, light settings) to 16 s (54 k-points) on 4 vCPUs, summing to 48 s.", "PBEsol+U single point (20 atoms, 6×6×6 k-mesh, spin-polarised): 16 s on 16 vCPUs (AMD EPYC).", "PBEsol+U search for the lowest filling of the orbitals, 2 runs (20 atoms, 3×3×3 k-mesh, spin-polarised, light settings): 7 to 9 s each on 4 vCPUs.", "PBEsol+U relaxation (20 atoms, 100 k-points, spin-polarised, 6 steps): 18 s on 16 vCPUs (AMD EPYC).", "PBEsol+U single point with band energies, 3 runs (20 atoms, 6×6×6 k-mesh, spin-polarised): from 18 s (bands at 30 k-points) to 34 s (bands at 137 k-points) on 16 vCPUs (AMD EPYC), summing to 72 s.", "PBEsol+U DFPT Γ-point phonons, permittivity and Born charges with their ground state (20 atoms, 5×5×5 k-mesh, further k-points of its own for the field's response, spin-polarised): 91 s on 16 vCPUs (AMD EPYC).", "Together these used 20 vCPU-hours."]}}